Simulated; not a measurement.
{"formula": "La2Cu4GaGe3", "space_group": "P-4m2", "property": "optical response and colour of a metal", "method": {"name": "r²SCAN", "program": "dft", "known_error": "In our tests on 21 metals, its reflectance near 633 nm missed the measured one by 4 percentage points in the median, but by 19 to 28 in copper, TiN and AuAl₂, and in an earlier test by 38 in VN."}, "notes": ["The spectrum is that of independent particles, without local fields or spin–orbit coupling. The free electrons' damping isn't calculated, but taken as 0.1 eV. The transitions between bands are smeared by 0.1 eV, and their lifetimes, which would smooth peaks and dips, are left out.", "A reflectance is a flat surface's at normal incidence, and the colour is that of its mirror reflection in daylight. They and ε are means over polarisations. The film is free-standing and has that mean ε, and the sunlight is AM1.5G. The sphere is far smaller than the wavelength, and a value for a range is a mean over photon energy.", "r²SCAN puts the filled d bands of Cu too high, so any transitions from them begin too low, in a true metal by some tenths of an eV. r²SCAN misplaces the f levels of La, so the transitions from or to them are unreliable.", "The lowest plasmon is taken as the first energy at which ε₁ rises through zero with an ε₂ under 2, or under 5 if that zero is sharp. The strongest peak of energy loss can lie far higher. Over 8 eV ε₁ often grazes zero, so the plasmon can be many eV wide, and another zero could have counted. Its energy hasn't been tested against measurement."], "structure": {"cell": {"a": 4.223, "c": 10.114}, "sites": [["La", "2g", 0, 0.5, 0.245], ["Cu", "1a", 0, 0, 0], ["Cu", "1b", 0.5, 0.5, 0], ["Cu", "2g", 0, 0.5, 0.6297], ["Ga", "1c", 0.5, 0.5, 0.5], ["Ge", "1d", 0, 0, 0.5], ["Ge", "2g", 0, 0.5, 0.8714]], "relaxed_in": "r²SCAN", "starting_structure": "a calculated one from the Alexandria database"}, "values": {"unscreened_plasma_energy_of_free_electrons_eV": 4.81, "least_unscreened_plasma_energy_over_polarisations_eV": 3.84, "polarisation_of_plasmon_and_onset": "across c", "lowest_plasmon_eV": 14.35, "interband_onset_eV": null, "reflectance_percent": {"450 nm": 47, "550 nm": 49, "633 nm": 48, "650 nm": 48}, "permittivity_at_633_nm": {"ε1": 1.5, "ε2": 16}, "interband_ε2": {"0.5 eV": 58, "0.75 eV": 29, "1 eV": 19, "1.25 eV": 14, "1.5 eV": 15, "2 eV": 16, "3 eV": 13, "5 eV": 7.8}, "colour_CIELAB": {"L*": 75, "a*": 1, "b*": 2, "C*": 2}, "sunlight_absorbed_by_an_opaque_piece_percent": 43, "daylight_through_a_10_nm_film_percent": 29, "width_of_hyperbolic_range_eV": 0.0, "absorption_of_a_small_sphere_in_water_um2_per_um3": {"400 to 700 nm": 17, "700 to 1350 nm": 7.9}, "mean_interband_ε2_from_800_to_2500_nm": 24}, "ground_state": {"method": "r²SCAN", "program": "dft", "energy_above_hull_meV_per_atom": 13, "magnetic_order": "none"}, "notes_on_the_results": {"notes": ["The free electrons' plasma energy is 4.81 eV (5.2 across c and 3.8 along c). The plasmon is given for light polarised across c, where the crystal conducts best. That polarisation's ε₁ first rises through zero at 1.47 eV, but with an ε₂ of 17 that is too damped to count as a plasmon. The lowest zero that is sharp, or has little loss, is the plasmon at 14.35 eV.", "For light polarised across c, the ε₂ of the transitions between bands is already over 1 at 0.3 eV, the lowest energy that is looked at, so no onset is given. A clear window, in which it stays under 1 just above the plasmon, is looked for only where the plasmon lies under 5 eV.", "At 633 nm, depending on the polarisation, it reflects 51% across c and 44% along c, a contrast of 7 points.", "The absorption of a small sphere of it in water has no strong, clear peak between 0.5 and 5 eV, but rises to 65 μm² per μm³ by 5 eV. The sphere's plasmon needs ε₁ near −3.5 and a small ε₂.", "From 2.55 eV to 3.65 eV, ε₁ is negative for one polarisation and positive for another, and that is the widest of several such stretches. But to count as hyperbolic it has to be larger in size than ε₂ in both, and no such range is 0.05 eV wide. Within that stretch it comes nearest at 3.56 eV, where ε is −1.3 + 12i across c and 1.5 + 14i along c."]}, "run_times": {"this_property": ["r²SCAN single point with independent-particle optics (10 atoms, 300 k-points, 75-point k-mesh for the optics, 156 bands, k·p interpolation between the k-points): 91 s on 4 vCPUs (AMD EPYC)."]}}